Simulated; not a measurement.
{"formula": "ScF3", "space_group": "Pm-3m", "property": "the elastic constants, and the bulk, shear and Young's moduli", "method": {"name": "small strains, starting from the crystal as relaxed in RPBE", "program": "our DFT code", "run_in": "RPBE", "as_run": ["Our DFT code strained the relaxed crystal, in RPBE."], "in_general": "The cell is strained slightly along each independent direction, its atoms are relaxed, and the elastic constants are read from the stresses, in the ground state's own method and magnetic order. The moduli are Hill's means for a dense polycrystal at 0 K. They say how a perfect crystal gives at first, and nothing of when it yields or breaks. Our DFT code, VASP or ABINIT gives the forces and stresses, and our own scripts fit the constants to them. Outside our DFT code they also relax the atoms, and they correct VASP's stress for its cutoff."}, "notes": ["Our DFT code strained the relaxed crystal, in RPBE."], "caution": "Some of these results are doubtful; see the notes after them.", "structure": {"cell": {"a": 4.106}, "sites": [["Sc", "1a", 0, 0, 0], ["F", "3d", 0.5, 0, 0]], "relaxed_in": "RPBE", "starting_structure": "a measured one from the Crystallography Open Database"}, "values": {"bulk_modulus_in_GPa": 82, "shear_modulus_in_GPa": 39, "Young's_modulus_in_GPa": 101}, "notes_on_the_results": {"notes": ["Elastic constants in GPa (atoms relaxed under strains of about 1%): C₁₁ = 211, C₁₂ = 17.6, C₄₄ = 19.0.", "A polycrystal, by Hill's mean: bulk modulus 82.0 GPa, shear modulus 39.1 GPa, Young's modulus 101 GPa, Poisson's ratio 0.29. The crystal is so anisotropic that the mean is only a rough guide, since Reuss's and Voigt's bounds put the shear modulus between 28.0 and 50.1 GPa."]}, "run_times": {"this_calculation": ["Our DFT code, RPBE relaxation in a fixed cell for the elastic constants, 2 runs (4 atoms, 256 k-points, 1 step): 2 s each on 4 vCPUs (Intel Xeon)."]}}